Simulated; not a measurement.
{"title": "N in place of Ge, by its depth in Cl-covered Ge(001)-2×1", "sort": "surface segregation", "process": "epitaxy on Ge from the vapour, or its doping, pretreatment or contamination", "equation": "N (deep) + Ge (shallow) → N (shallow) + Ge (deep)", "surface": "Cl-covered Ge(001)-2×1: rows of dimers, four to a cell. Each dangling bond bears Cl.", "series": [{"series": "surface segregation, as the dopant changes (crystal: Ge; face: (001)-2×1; cover: Cl; in a cell of four dimers)", "what_changes": "the dopant", "here": "N"}, {"series": "surface segregation, as the crystal changes (dopant: N; face: (001)-2×1; cover: Cl)", "what_changes": "the crystal", "here": "Ge, in a cell of four dimers"}, {"series": "surface segregation, as the cover changes (dopant: N; crystal: Ge; face: (001)-2×1; in a cell of four dimers)", "what_changes": "the cover", "here": "Cl"}, {"series": "surface segregation, as the face changes (dopant: N; crystal: Ge; cover: Cl)", "what_changes": "the face", "here": "(001)-2×1, in a cell of four dimers"}], "method": {"slab": "The slab has 14 atomic layers, and was built at the bulk's r²SCAN+rVV10 lattice constants. Its lowest two layers are held, as is the underside's ending of H. The top's reconstruction and cover were chosen, and weren't tested against others. The dopant was relaxed from the lattice's sites, and from those with four neighbours in the lattice also with one bond stretched. No other form, such as an interstitial, was searched for. For this record DFT relaxed all but the 32 held atoms of the slab's 136 (Ge₁₁₁NH₁₆Cl₈), in a periodic cell of 11.31 by 11.31 Å at 90° (1.28 nm²) that is 35 Å high.", "dft": "Plane-wave PAW DFT in our DFT code, with a cutoff of 510 eV (around which the plane waves fade out), a 2×2 mesh of k-points shifted from Γ by 0.5 and 0.5 of a step, Gaussian smearing of 0.02 eV and a dipole correction. Each gas is one molecule in a box, at the same cutoff. Structures were converged on r²SCAN+rVV10's own forces, to 0.03 eV/Å unless a doubt says otherwise, by our optimiser, in which a learned potential only chooses the next point. Each energy is then a single point with a search for lower electronic states, magnetic ones included. The values in HSE06-D3(BJ), rev-vdW-DF2 and RPBE are such single points on r²SCAN+rVV10's structures, and not those methods' own minima or saddles. RPBE has no dispersion term, so can put a state that dispersion binds, as it does a large adsorbed molecule, far too high. The values on a finer k-mesh are single points on the same structures.", "search": "Each slab was relaxed by DFT from the built lattice, with no search for rebuilt forms, so a lower form may exist. DFT also began from forms that like cases had found.", "warnings": "The optimiser's points go through the program's interface for dynamics, which can warn of a trajectory's energy whenever the search jumps to an unrelated structure. A real change of electronic state at a given structure shows against its single point, and is then listed as a doubt."}, "known_errors": ["This sort of step missed our check against measurements. Against 6 measured segregation enthalpies on Si(001) and Ge(001), r²SCAN+rVV10 was off by 0.29 eV on average (53% of their mean size), and too low in 4. On the same structures the error was 0.30 eV (53%) in HSE06-D3(BJ), 0.26 eV (47%) in rev-vdW-DF2, 0.28 eV (51%) in RPBE. Of 9 differences over 0.3 eV between those cases, r²SCAN+rVV10 had the right sign in 8, and was off by 0.39 eV (72%) on average. The references are all one laboratory's, from growth that may not have reached equilibrium, and no compound was checked.", "On our structures, mostly of non-metals, VASP's single points repeated 133 of r²SCAN+rVV10's barriers to 0.008 eV on average (1% of their mean size), and 159 reaction energies to 0.012 eV (1%). A finer k-mesh moved such values by under 0.01 eV on average (under 1%), and by 0.17 eV at most.", "Segregation energies can depend more on the k-mesh than that average, where the dopant gives a carrier. A dopant can also give its carrier to the surface's own states, and its energy then needn't have levelled off by the deep reference's layer.", "Energies are electronic ones, extrapolated to no smearing, with no zero-point, thermal or entropy terms and no spin–orbit coupling. They hold for this slab and coverage, and the slab's size wasn't varied for this case."], "doubts": ["Some of these results are doubtful; see the notes after them."], "values": [{"quantity": "segregation energy to the top atomic layer", "definition": "The neutral slab's energy with the N atom there, less that with it in the ninth atomic layer, so it's negative where the shallower site is favoured. There is one N atom to 128 Å² of the face, so neither state is the dilute bulk's. In a covered site the N atom starts bonded to that site's Cl.", "eV": {"r²SCAN+rVV10": 0.73, "HSE06-D3(BJ)": 0.57, "r²SCAN+rVV10 on a finer k-mesh": 0.78}}, {"quantity": "segregation energy to the second atomic layer", "definition": "As for the value before, at this site.", "eV": {"r²SCAN+rVV10": -0.77, "HSE06-D3(BJ)": -0.93, "rev-vdW-DF2": -0.52, "RPBE": -0.55, "r²SCAN+rVV10 on a finer k-mesh": -0.72}, "agreement": "The slab's 3 methods with dispersion agree on the sign, and span 0.41 eV, or 53% of r²SCAN+rVV10's value. RPBE, without dispersion, has the same sign as r²SCAN+rVV10."}, {"quantity": "segregation energy to the third atomic layer (between the dimer rows)", "definition": "As for the value before, at this site.", "eV": {"r²SCAN+rVV10": 0.21, "HSE06-D3(BJ)": 0.14, "rev-vdW-DF2": 0.29, "RPBE": 0.24, "r²SCAN+rVV10 on a finer k-mesh": 0.26}, "agreement": "The slab's 3 methods with dispersion agree on the sign, and span 0.15 eV, or 71% of r²SCAN+rVV10's value. RPBE, without dispersion, has the same sign as r²SCAN+rVV10."}, {"quantity": "segregation energy to the third atomic layer (under a dimer row)", "definition": "As for the value before, at this site.", "eV": {"r²SCAN+rVV10": -0.51, "HSE06-D3(BJ)": -0.57, "rev-vdW-DF2": -0.42, "RPBE": -0.35, "r²SCAN+rVV10 on a finer k-mesh": -0.5}, "agreement": "The slab's 3 methods with dispersion agree on the sign, and span 0.15 eV, or 29% of r²SCAN+rVV10's value. RPBE, without dispersion, has the same sign as r²SCAN+rVV10."}, {"quantity": "segregation energy to the fourth atomic layer (between the dimer rows)", "definition": "As for the value before, at this site.", "eV": {"r²SCAN+rVV10": 0.15, "HSE06-D3(BJ)": 0.08, "rev-vdW-DF2": 0.25, "RPBE": 0.19, "r²SCAN+rVV10 on a finer k-mesh": 0.2}, "agreement": "The slab's 3 methods with dispersion agree on the sign, and span 0.17 eV, or 113% of r²SCAN+rVV10's value. RPBE, without dispersion, has the same sign as r²SCAN+rVV10."}, {"quantity": "segregation energy to the fourth atomic layer (under a dimer row)", "definition": "As for the value before, at this site.", "eV": {"r²SCAN+rVV10": -0.36, "HSE06-D3(BJ)": -0.4, "rev-vdW-DF2": -0.31, "RPBE": -0.26, "r²SCAN+rVV10 on a finer k-mesh": -0.34}, "agreement": "The slab's 3 methods with dispersion agree on the sign, and span 0.09 eV, or 25% of r²SCAN+rVV10's value. RPBE, without dispersion, has the same sign as r²SCAN+rVV10."}, {"quantity": "segregation energy to the sixth atomic layer", "definition": "As for the value before, at this site.", "eV": {"r²SCAN+rVV10": -0.04, "HSE06-D3(BJ)": -0.04, "rev-vdW-DF2": -0.05, "RPBE": -0.04, "r²SCAN+rVV10 on a finer k-mesh": -0.04}, "agreement": "The slab's 3 methods with dispersion agree on the sign, and span 0.01 eV. RPBE, without dispersion, has the same sign as r²SCAN+rVV10."}, {"quantity": "segregation energy to the top atomic layer, with that site's Cl gone to the gas as ½ Cl₂", "definition": "The energy of the slab with a bare N atom in its top layer and of half a Cl₂ molecule, less that of the wholly covered slab with the N atom in the ninth atomic layer.", "eV": {"r²SCAN+rVV10": 0.2, "HSE06-D3(BJ)": 0.04, "rev-vdW-DF2": 0.33, "RPBE": -0.1, "r²SCAN+rVV10 on a finer k-mesh": 0.24}, "agreement": "The slab's 3 methods with dispersion agree on the sign, and span 0.29 eV, or 145% of r²SCAN+rVV10's value. RPBE, without dispersion, has the opposite sign to r²SCAN+rVV10."}], "states": {"about": "All of these are r²SCAN+rVV10's, unless a key names another method. An atom's number is its place in the cell, and a bonded neighbour is any atom within about 1.3 times the sum of the covalent radii, which at a saddle can be a mere contact. Bader's charges are left out where their basins were doubtful, and on a slab with covalent bonds between like atoms, where their signs can mislead. Löwdin's are on another scale, and are too positive by the electrons that their orbitals miss, as their mean shows. Atoms' moments are Hirshfeld's. A slab's gap and edges are those of the whole thin slab at its k-points, surface states and underside included, so they aren't the material's own. Those points omit Γ, so they can overstate even the slab's gap, and serve only to compare states. Where a molecule has no bound empty level, its LUMO is a state of its box. The dipole is the whole cell's, and is positive where its positive end is on top.", "each": [{"state": "N in the top atomic layer", "formula": "Ge₁₁₁NH₁₆Cl₈", "forms_relaxed_by_dft": 3, "bonded_neighbours_Å": {"N6": "Cl135 1.77, Ge12 1.93, Ge13 1.93"}, "loewdin_charges_e": {"N6": -0.59, "mean of all atoms": 0.03}, "moments_muB": {"cell": 1.0, "Ge8": 0.46}, "gap_eV": {"r²SCAN+rVV10": 0.5, "HSE06-D3(BJ)": 0.86}, "band_edges_from_the_vacuum_eV": {"r²SCAN+rVV10": {"highest_filled": -6.13, "lowest_empty": -5.63}, "HSE06-D3(BJ)": {"highest_filled": -6.35, "lowest_empty": -5.49}}, "dipole_e_Å": -1.0, "positions_Å": "N6 5.79 5.79 24.71; Ge12 6.96 4.51 23.86; Ge13 4.51 6.96 23.86; Cl135 4.84 4.84 25.88"}, {"state": "N in the second atomic layer", "formula": "Ge₁₁₁NH₁₆Cl₈", "forms_relaxed_by_dft": 2, "bonded_neighbours_Å": {"N12": "Ge4 1.94, Ge6 1.94, Ge22 1.96"}, "loewdin_charges_e": {"N12": -0.75, "mean of all atoms": 0.03}, "moments_muB": {"cell": 1.0, "Ge20": 0.37}, "gap_eV": {"r²SCAN+rVV10": 0.5, "HSE06-D3(BJ)": 0.81}, "band_edges_from_the_vacuum_eV": {"r²SCAN+rVV10": {"highest_filled": -6.08, "lowest_empty": -5.57}, "HSE06-D3(BJ)": {"highest_filled": -6.29, "lowest_empty": -5.48}}, "dipole_e_Å": -1.0, "positions_Å": "Ge4 8.88 3.68 24.93; Ge6 6.51 6.05 24.93; N12 7.55 4.72 23.99; Ge22 8.51 5.69 22.58"}, {"state": "N in the third atomic layer (between the dimer rows)", "formula": "Ge₁₁₁NH₁₆Cl₈", "forms_relaxed_by_dft": 2, "bonded_neighbours_Å": {"N20": "Ge9 1.96, Ge26 1.97, Ge27 1.97"}, "loewdin_charges_e": {"N20": -0.72, "mean of all atoms": 0.03}, "moments_muB": {"cell": 1.0, "Ge12": 0.39}, "gap_eV": {"r²SCAN+rVV10": 0.41, "HSE06-D3(BJ)": 0.74}, "band_edges_from_the_vacuum_eV": {"r²SCAN+rVV10": {"highest_filled": -6.23, "lowest_empty": -5.82}, "HSE06-D3(BJ)": {"highest_filled": -6.45, "lowest_empty": -5.71}}, "dipole_e_Å": -1.06, "positions_Å": "Ge9 4.34 1.51 23.47; N20 5.42 2.59 22.24; Ge26 6.82 1.58 21.29; Ge27 4.41 3.99 21.29"}, {"state": "N in the third atomic layer (under a dimer row)", "formula": "Ge₁₁₁NH₁₆Cl₈", "forms_relaxed_by_dft": 2, "bonded_neighbours_Å": {"N22": "Ge28 2.09, Ge30 2.09, Ge12 2.09, Ge14 2.09"}, "loewdin_charges_e": {"N22": -0.67, "mean of all atoms": 0.03}, "moments_muB": {"cell": 0.99}, "gap_eV": {"r²SCAN+rVV10": 0.06, "HSE06-D3(BJ)": 0.22}, "band_edges_from_the_vacuum_eV": {"HSE06-D3(BJ)": {"highest_filled": -5.65, "lowest_empty": -5.43}}, "dipole_e_Å": -1.01, "positions_Å": "Ge12 7.31 4.48 23.59; Ge14 9.66 6.83 23.59; N22 8.49 5.66 22.32; Ge28 9.72 4.42 21.18; Ge30 7.25 6.89 21.18"}, {"state": "N in the fourth atomic layer (between the dimer rows)", "formula": "Ge₁₁₁NH₁₆Cl₈", "forms_relaxed_by_dft": 2, "bonded_neighbours_Å": {"N27": "Ge21 1.96, Ge35 1.97, Ge38 1.97"}, "loewdin_charges_e": {"N27": -0.73, "mean of all atoms": 0.03}, "moments_muB": {"cell": 1.0, "Ge20": 0.4}, "gap_eV": {"r²SCAN+rVV10": 0.46, "HSE06-D3(BJ)": 0.79}, "band_edges_from_the_vacuum_eV": {"r²SCAN+rVV10": {"highest_filled": -6.18, "lowest_empty": -5.72}, "HSE06-D3(BJ)": {"highest_filled": -6.41, "lowest_empty": -5.62}}, "dipole_e_Å": -1.06, "positions_Å": "Ge21 3.06 5.43 22.23; N27 4.01 4.47 20.81; Ge35 3.02 3.12 19.79; Ge38 5.36 5.47 19.79"}, {"state": "N in the fourth atomic layer (under a dimer row)", "formula": "Ge₁₁₁NH₁₆Cl₈", "forms_relaxed_by_dft": 2, "bonded_neighbours_Å": {"N30": "Ge22 2.09, Ge24 2.09, Ge40 2.10, Ge38 2.10"}, "loewdin_charges_e": {"N30": -0.66, "mean of all atoms": 0.03}, "moments_muB": {"cell": 1.0}, "gap_eV": {"r²SCAN+rVV10": 0.11, "HSE06-D3(BJ)": 0.27}, "band_edges_from_the_vacuum_eV": {"r²SCAN+rVV10": {"highest_filled": -5.68, "lowest_empty": -5.57}, "HSE06-D3(BJ)": {"highest_filled": -5.71, "lowest_empty": -5.43}}, "dipole_e_Å": -1.02, "positions_Å": "Ge22 8.30 5.84 22.13; Ge24 5.84 8.30 22.13; N30 7.07 7.07 20.97; Ge38 5.81 5.81 19.85; Ge40 8.33 8.33 19.85"}, {"state": "N in the sixth atomic layer", "formula": "Ge₁₁₁NH₁₆Cl₈", "forms_relaxed_by_dft": 2, "bonded_neighbours_Å": {"N44": "Ge52 2.10, Ge38 2.12, Ge36 2.12, Ge54 2.15"}, "loewdin_charges_e": {"N44": -0.65, "mean of all atoms": 0.03}, "moments_muB": {"cell": 1.0}, "gap_eV": {"r²SCAN+rVV10": 0.12, "HSE06-D3(BJ)": 0.29}, "band_edges_from_the_vacuum_eV": {"r²SCAN+rVV10": {"highest_filled": -5.8, "lowest_empty": -5.68}, "HSE06-D3(BJ)": {"highest_filled": -5.84, "lowest_empty": -5.55}}, "dipole_e_Å": -1.03, "positions_Å": "Ge36 8.26 2.97 19.45; Ge38 5.80 5.43 19.45; N44 7.04 4.21 18.24; Ge52 5.83 3.01 17.02; Ge54 8.30 5.48 17.05"}, {"state": "N in the ninth atomic layer", "formula": "Ge₁₁₁NH₁₆Cl₈", "forms_relaxed_by_dft": 2, "bonded_neighbours_Å": {"N70": "Ge59 2.11, Ge77 2.13, Ge76 2.13, Ge62 2.14"}, "loewdin_charges_e": {"N70": -0.65, "mean of all atoms": 0.03}, "moments_muB": {"cell": 1.0}, "gap_eV": {"r²SCAN+rVV10": 0.14, "HSE06-D3(BJ)": 0.31}, "band_edges_from_the_vacuum_eV": {"r²SCAN+rVV10": {"highest_filled": -5.83, "lowest_empty": -5.69}, "HSE06-D3(BJ)": {"highest_filled": -5.87, "lowest_empty": -5.56}}, "positions_Å": "Ge59 4.43 4.43 15.19; Ge62 6.89 6.89 15.23; N70 5.66 5.66 13.99; Ge76 6.90 4.42 12.79; Ge77 4.42 6.90 12.79"}, {"state": "N in the top atomic layer, without that site's Cl", "formula": "Ge₁₁₁NH₁₆Cl₇", "forms_relaxed_by_dft": 1, "bonded_neighbours_Å": {"N6": "Ge13 1.91, Ge12 1.91, Ge8 1.93"}, "loewdin_charges_e": {"N6": -0.77, "mean of all atoms": 0.03}, "gap_eV": {"r²SCAN+rVV10": 0.77, "HSE06-D3(BJ)": 1.14}, "band_edges_from_the_vacuum_eV": {"r²SCAN+rVV10": {"highest_filled": -6.17, "lowest_empty": -5.4}, "HSE06-D3(BJ)": {"highest_filled": -6.39, "lowest_empty": -5.26}}, "dipole_e_Å": -1.03, "positions_Å": "N6 6.26 6.26 24.55; Ge8 7.60 7.60 24.95; Ge12 7.01 4.62 23.91; Ge13 4.62 7.01 23.91"}, {"state": "Cl₂ in the gas", "formula": "Cl₂", "bonded_neighbours_Å": {"Cl1": "Cl2 1.99"}, "loewdin_charges_e": {"Cl1": 0.05, "mean of all atoms": 0.05}, "homo_lumo_gap_eV": {"r²SCAN+rVV10": 3.47, "HSE06-D3(BJ)": 4.75}}]}, "notes_on_the_results": {"doubts": ["The slab is bonded otherwise in the state “N in the top atomic layer” than in “N in the ninth atomic layer” (N6–Ge8 parted), so the energy between them includes that rebuilding.", "The slab is bonded otherwise in the state “N in the second atomic layer” than in “N in the ninth atomic layer” (N12–Ge20 parted), so the energy between them includes that rebuilding.", "The slab is bonded otherwise in the state “N in the third atomic layer (between the dimer rows)” than in “N in the ninth atomic layer” (Ge12–N20 parted), so the energy between them includes that rebuilding.", "The slab is bonded otherwise in the state “N in the fourth atomic layer (between the dimer rows)” than in “N in the ninth atomic layer” (Ge20–N27 parted), so the energy between them includes that rebuilding."]}, "run_times": ["r²SCAN+rVV10 relaxation in our DFT code, with the learned potential PET-MAD choosing the steps, 17 runs (136 atoms): 489 to 2,324 s each on 32 vCPUs (AMD EPYC, AMD EPYC 9755, Intel Xeon).", "r²SCAN+rVV10 single point in our DFT code, with a search for lower electronic states, 17 runs (136 atoms): 192 to 1,036 s each on 32 vCPUs (AMD EPYC, AMD EPYC 9755, Intel Xeon).", "r²SCAN+rVV10 relaxation in our DFT code, with the learned potential PET-MAD choosing the steps (135 atoms): 309 s on 16 vCPUs (AMD EPYC).", "r²SCAN+rVV10 single point in our DFT code, with a search for lower electronic states (135 atoms): 910 s on 16 vCPUs (Intel Xeon).", "r²SCAN+rVV10 relaxation of a molecule in our DFT code, with the learned potential PET-MAD choosing the steps (2 atoms): 25 s on 8 vCPUs (AMD EPYC).", "r²SCAN+rVV10 single point of a molecule in our DFT code, with a search for lower electronic states, 2 runs (2 atoms): 19 to 20 s each on 8 vCPUs (AMD EPYC, Intel Xeon).", "rev-vdW-DF2 single point in our DFT code, with a search for lower electronic states, 8 runs (136 atoms): 220 to 1,085 s each on 32 vCPUs (AMD EPYC, AMD EPYC 9755, Intel Xeon).", "RPBE single point in our DFT code, with a search for lower electronic states, 8 runs (136 atoms): 143 to 508 s each on 32 vCPUs (AMD EPYC, AMD EPYC 9755, Intel Xeon).", "HSE06-D3(BJ) single point in our DFT code, with a search for lower electronic states, 9 runs (135 to 136 atoms): 38 to 73 s each on one H100.", "r²SCAN+rVV10 single point in our DFT code, with a search for lower electronic states, 9 runs (135 to 136 atoms): 585 to 1,327 s each on 60 vCPUs (AMD EPYC).", "rev-vdW-DF2 single point in our DFT code, with a search for lower electronic states (135 atoms): 279 s on 16 vCPUs (AMD EPYC).", "RPBE single point in our DFT code, with a search for lower electronic states (135 atoms): 299 s on 16 vCPUs (Intel Xeon).", "rev-vdW-DF2 single point of a molecule in our DFT code, with a search for lower electronic states (2 atoms): 15 s on 8 vCPUs (Intel Xeon).", "RPBE single point of a molecule in our DFT code, with a search for lower electronic states (2 atoms): 8 s on 8 vCPUs (Intel Xeon).", "HSE06-D3(BJ) single point of a molecule in our DFT code, with a search for lower electronic states (2 atoms): 13 s on 8 vCPUs (Intel Xeon).", "ωB97M-V single point of a molecule in our DFT code, with a search for lower electronic states (2 atoms): 32 s on 8 vCPUs (Intel Xeon)."]}